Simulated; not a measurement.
{"formula": "Ti4InC2As", "space_group": "P-6m2", "property": "plasma frequency and Fermi velocity", "method": {"name": "r²SCAN", "program": "The DFT code and BoltzTraP2 26.3.1", "known_error": "In our tests on 28 metals, its plasma frequencies missed the measured ones by 13% in the median and were mostly too high, most of all in the magnets Fe and FeSn, at 1.7 and 2.6 times the measured."}, "notes": ["BoltzTraP2 interpolated the bands from 340 irreducible k-points. The sums over the Fermi surface are at 300 K, without spin–orbit coupling. The plasma frequency is Drude's, unscreened. All electrons are taken to have one mean free path λ, which isn't calculated. Correlations that make electrons heavier are left out."], "values": {"plasma_frequency_eV": 3.76, "rms_fermi_velocity_1e5_m_per_s": 4.11, "resistivity_times_mean_free_path_1e-16_ohm_m2": 14.9, "lowest_plasma_frequency_eV": 2.6, "highest_plasma_frequency_eV": 4.22, "resistivity_times_mean_free_path_along_best_axis_1e-16_ohm_m2": 11.9, "resistivity_times_mean_free_path_along_worst_axis_1e-16_ohm_m2": 30.9}, "structure": {"cell": {"a": 3.165, "c": 13.063}, "sites": [["Ti", "2g", 0, 0, 0.3566], ["Ti", "2h", "1/3", "2/3", 0.185], ["In", "1a", 0, 0, 0], ["C", "2i", "2/3", "1/3", 0.2683], ["As", "1d", "1/3", "2/3", 0.5]], "relaxed_in": "r²SCAN", "starting_structure": "a calculated one from the Open Quantum Materials Database"}, "ground_state": {"method": "r²SCAN", "program": "dft", "energy_above_hull_meV_per_atom": 35, "magnetic_order": "none"}, "notes_on_the_results": {"notes": ["The plasma frequency is 4.22 eV in the ab plane and 2.60 along c, with a root mean square of 3.76. On their own k-mesh, these sums have 0.45 states per eV and atom at the Fermi level.", "The resistivity times λ is 11.9 × 10⁻¹⁶ Ω m² in the ab plane and 30.9 along c, with a harmonic mean of 14.9."]}, "run_times": {"this_property": ["r²SCAN single point with band energies, 2 runs (8 atoms, 441 k-points): 19 s (bands at 81 k-points) and 23 s (bands at 144 k-points) on 4 vCPUs (AMD EPYC).", "r²SCAN single point with band energies, 3 runs (8 atoms, 441 k-points): from 13 s (bands at 320 k-points) to 17 s (bands at 340 k-points) on 16 vCPUs (AMD EPYC), summing to 45 s.", "BoltzTraP2, band interpolation and Boltzmann transport, 3 runs (8 atoms, 6 bands): from 6 s (81 irreducible k-points) to 7 s (340 irreducible k-points) on 4 vCPUs (AMD EPYC), summing to 20 s.", "Together these used 16 vCPU-minutes."]}}